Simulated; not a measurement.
{"formula": "NiF3", "space_group": "R-3", "property": "dielectric response", "method": {"name": "PBEsol+U (U = 6.2 eV on Ni) perturbation theory, at 0 K, in its magnetic order", "program": "dft", "known_error": "In our tests of PBEsol on magnetic insulators, nearly all with a U, the electronic permittivity was typically 17% above the measured one (17 crystals, whose mean errors ran from 5 to 40%), and the static one typically 15% off, mostly too high, and at worst by about 43% (19, many measured at room temperature)."}, "notes": ["The indices and the reflectance, at normal incidence, hold well below the gap and above the vibrations, and the polarisability is by Clausius and Mossotti's relation. A single permittivity is a mean over directions, and the single index and the reflectance follow from the mean electronic permittivity. The principal indices are listed lowest first, and the birefringence is their spread.", "Tensors have x along a and y in the plane of a and b, and a Born tensor is that of the atom at its site's listed position, with a row for each direction of the field. An element's sites are numbered in the structure's order.", "The listed frequencies are harmonic, at Γ and transverse, with each degenerate set given once. Stability away from Γ wasn't calculated.", "The remaining notes are on the crystal's structure and ground state.", "In our tests on five chlorides and bromides, the gap in r²SCAN with a U was up to 1.5 eV too narrow. We have tested no fluoride, whose gap may be several eV too narrow.", "r²SCAN+U can choose the wrong magnetic order, or give one to a crystal that really has none."], "caution": "Some of these results are doubtful; see the notes after them.", "structure": {"cell": {"a": 4.778, "c": 13.001}, "sites": [["Ni", "3a", 0, 0, 0], ["Ni", "3b", 0, 0, 0.5], ["F", "18f", 0.0212, 0.3687, 0.2462]], "relaxed_in": "r²SCAN+U (U = 2.4 eV on Ni)", "starting_structure": "a calculated one from the Materials Project"}, "values": {"static_permittivity": 6.75, "electronic_permittivity": 4.71, "ionic_permittivity": 2.04, "refractive_index": 2.17, "principal_refractive_indices": [2.14, 2.14, 2.232], "birefringence": 0.093, "reflectance_below_the_gap": 0.136, "electronic_polarisability_Å3_per_formula_unit": 5.75, "static_permittivity_tensor": [[6.38, 0, 0], [0, 6.38, 0], [0, 0, 7.5]], "electronic_permittivity_tensor": [[4.58, 0, 0], [0, 4.58, 0], [0, 0, 4.98]], "born_charges_e": [{"site": "Ni1", "mean": 2.58, "tensor": [[2.47, -0.45, 0], [0.45, 2.47, 0], [0, 0, 2.8]]}, {"site": "Ni2", "mean": 2.52, "tensor": [[2.49, 0.7, 0], [-0.7, 2.49, 0], [0, 0, 2.6]]}, {"site": "F", "mean": -0.85, "tensor": [[-0.88, -0.5, 0.61], [-0.41, -0.77, 0.47], [0.56, 0.55, -0.9]]}], "infrared_active_frequencies_cm-1": [204, 205, 260, 314, 361, 400, 605, 605], "permittivity_that_each_adds": [0.32, 0.46, 0.3, 0.0, 0.1, 0.1, 0.27, 0.48], "other_optical_frequencies_cm-1": [154, 224, 293, 324, 504, 526], "highest_polar_longitudinal_frequency_cm-1": 655}, "ground_state": {"method": "r²SCAN+U", "program": "dft", "energy_above_hull_meV_per_atom": 0, "magnetic_order": "ferromagnetic"}, "notes_on_the_results": {"notes": ["Perturbation theory here doesn't take r²SCAN+U with spin, so the crystal was relaxed again in PBEsol+U, with a U of 6.2 eV on Ni. These results are for that crystal, and the structure that is given is the one from which it began. The new cell is 1.7% larger, and its gap on the k-mesh is 1.37 eV.", "Of the 2.04 that the ions add to the mean permittivity, 0.48 comes from the vibration at 605 cm⁻¹ (kinetic energy 60% F and 40% Ni), 0.46 from that at 205 cm⁻¹ (54% Ni and 46% F) and 0.32 from that at 204 cm⁻¹ (72% F and 28% Ni). The polar vibrations' mean frequency, weighted by what each adds and taken over inverse squares, is 277 cm⁻¹.", "The lowest optical vibration's kinetic energy is 100% F, and the highest one's 60% F and 40% Ni.", "With so narrow a gap the electronic permittivity can be far off.", "The structure's symmetry forbids piezoelectricity."]}, "run_times": {"this_property": ["PBEsol+U single point, 2 runs (8 atoms, spin-polarised): 12 s (100 k-points) and 19 s (448 k-points) on 4 vCPUs (Intel Xeon).", "PBEsol+U relaxation (8 atoms, 100 k-points, spin-polarised, 5 steps): 23 s on 4 vCPUs (Intel Xeon).", "PBEsol+U single point with band energies, 2 runs (8 atoms, 448 k-points, spin-polarised): 22 s (bands at 146 k-points) and 25 s (bands at 52 k-points) on 4 vCPUs (Intel Xeon).", "PBEsol+U DFPT Γ-point phonons, permittivity and Born charges with their ground state (8 atoms, 320 k-points, 384-point k-mesh for the field's response in a reduced basis, spin-polarised): 8.0 min on 16 vCPUs (AMD EPYC).", "Together these used 2.2 vCPU-hours."]}}